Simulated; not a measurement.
{"material": "amorphous Sn₇₃W₁₉In₈ oxide", "nominal_atomic_percent": {"In": 2.54, "O": 68.25, "Sn": 23.17, "W": 6.03}, "how_its_cells_were_made": "The learned potential PET-MAD-S 1.6 cooled 6 melts of about 99 atoms (starting temperature 3500 to 3800 K) at 77 to 84 K/ps, with its pressure corrected to DFT's, to 45% of their starting temperature, and then to 300 K in a few ps. VASP, in r²SCAN+rVV10 without spin, then relaxed each glass's atoms and volume at 0 K. Springs kept the hot anions from pairing. So fast a quench leaves more disorder than a real glass has, and the composition may really crystallise or unmix.", "cell": "Number 2 of 6. One cell's values scatter about the glass's.", "atoms_in_the_cell": {"In": 2, "O": 67, "Sn": 23, "W": 6}, "structure": {"method": "A learned potential's quench, last relaxed in r²SCAN+rVV10 by our DFT code.", "cubic_cell_side_angstrom": 11.169, "positions_angstrom": {"In": [[7.06, 9.78, 8.11], [6.7, 2.28, 2.9]], "O": [[7.63, 1.25, 10.72], [10.77, 1.84, 0.14], [8.21, 3.68, 2.2], [2.46, 0.99, 0.11], [1.0, 0.31, 9.04], [4.34, 4.2, 8.32], [8.67, 6.47, 1.93], [7.88, 1.83, 4.52], [5.22, 3.5, 3.68], [3.5, 3.99, 5.53], [7.59, 9.38, 10.11], [6.15, 3.76, 6.46], [5.19, 9.22, 3.79], [10.78, 8.12, 9.12], [7.0, 10.3, 5.97], [4.77, 0.75, 3.43], [1.5, 4.0, 0.57], [10.99, 6.41, 6.79], [5.21, 8.67, 7.98], [8.64, 6.67, 10.46], [9.35, 7.24, 4.36], [7.34, 5.1, 4.57], [10.65, 0.98, 6.07], [2.41, 5.76, 7.4], [8.59, 5.09, 7.36], [7.7, 0.61, 2.09], [1.82, 3.06, 9.23], [0.12, 10.64, 1.8], [9.99, 2.92, 8.82], [5.95, 6.33, 9.24], [0.21, 5.2, 9.07], [10.43, 9.46, 6.46], [3.2, 8.03, 1.83], [6.5, 0.65, 8.27], [2.81, 2.46, 2.53], [6.14, 8.16, 1.32], [9.81, 4.42, 0.12], [10.19, 10.31, 10.23], [5.23, 6.43, 3.31], [9.99, 3.68, 5.47], [0.83, 8.37, 3.29], [3.37, 1.83, 7.47], [6.82, 4.65, 0.13], [2.63, 10.54, 2.46], [1.64, 9.52, 0.07], [8.7, 9.6, 1.31], [0.24, 5.45, 2.43], [3.75, 10.01, 6.22], [1.93, 1.44, 4.99], [3.61, 10.6, 9.05], [10.94, 7.97, 1.02], [5.12, 10.68, 0.77], [8.13, 7.89, 7.53], [4.68, 2.0, 9.72], [3.0, 5.29, 2.61], [7.01, 3.2, 8.97], [9.03, 10.98, 7.96], [0.85, 3.28, 6.66], [1.07, 3.66, 4.01], [5.1, 1.43, 5.77], [4.99, 6.55, 6.17], [5.37, 2.31, 1.25], [10.58, 1.58, 3.48], [8.3, 2.05, 6.9], [9.17, 10.3, 4.31], [1.64, 8.95, 7.66], [3.17, 7.57, 8.9]], "Sn": [[8.7, 0.35, 5.81], [7.07, 10.59, 0.5], [3.72, 2.34, 4.42], [7.98, 3.59, 5.62], [5.37, 5.05, 4.97], [7.78, 6.27, 8.72], [9.62, 7.72, 6.18], [10.94, 10.05, 8.28], [10.49, 4.39, 7.37], [0.54, 0.16, 11.09], [2.61, 3.75, 7.38], [5.27, 10.76, 5.09], [5.43, 2.32, 7.69], [4.43, 6.18, 8.02], [3.87, 0.89, 1.56], [10.44, 7.12, 2.77], [9.52, 11.12, 2.6], [1.11, 6.96, 8.35], [6.18, 2.78, 10.72], [9.47, 8.5, 10.87], [2.82, 1.32, 9.32], [8.37, 1.61, 8.83], [0.17, 3.47, 10.31]], "W": [[0.27, 2.19, 4.96], [8.39, 4.96, 1.01], [1.68, 4.26, 2.36], [4.93, 7.97, 2.53], [3.52, 9.3, 7.89], [1.66, 9.19, 1.85]]}}, "density": {"method": "The volume that VASP's r²SCAN+rVV10 gave after the learned potential's quench.", "known_error": "It was 4% from the measured density (root mean square) in 45 oxide glasses and dense films.", "g_per_cm3": 6.12}, "thermal_conductivity": {"method": "Calculated by the harmonic theory of Allen and Feldman, in r²SCAN+rVV10 without spin, by our plane-wave PAW DFT code. That relaxed the cell's atoms again at its volume, to 0.003 eV/Å, and found its force constants by perturbation theory, at 500 eV and Γ. They were interpolated to 4×4×4 wavevectors, with the long-ranged forces of the Born charges. A mode's diffusivity sums its couplings to the others by the heat flux, and we gave that sum's delta function a Gaussian's standard deviation of 1.1 meV, which is four spacings of the lower half of the modes. The modes have Bose–Einstein statistics, and the structure is frozen at every temperature. Anharmonicity, the long free paths of sound waves, any electrons' heat and a film's interfaces are left out.", "known_error": "It usually reads low, and it failed its check on films. For about 55 bulk oxide glasses at room temperature, it gave a median 0.8 of the measured value, and 0.65 to 1.1 for eight in ten. About a quarter of those were measured as diffusivities, which we multiplied by our own heat capacities. For 19 oxide and nitride films the median was 0.8 too, but that range was 0.5 to 1.6, and it predicted the changes between one laboratory's films no better than assuming none. In–Zn and In–Ga–Zn oxides read 0.45 to 0.75, and no oxide of Hf or Zr could be checked. Other temperatures are nearly unchecked, and the cold values can be much lower still, as Si₃N₄'s was at 100 K.", "at_300_k_w_per_m_k": 0.609, "along_x_y_and_z_at_300_k_w_per_m_k": [0.63, 0.589, 0.608], "by_temperature_w_per_m_k": {"100 K": 0.341, "150 K": 0.447, "200 K": 0.52, "250 K": 0.572, "300 K": 0.609, "400 K": 0.656, "500 K": 0.683, "600 K": 0.699}}, "dielectric_response": {"method": "Perturbation theory in r²SCAN+rVV10 by our DFT code, on a shifted 2×2×2 mesh, with the ions' part from the harmonic modes at Γ. One soft mode can dominate that part in a cell.", "known_error": "These weren't themselves checked against measurements. In 356 oxide cells both constants were a median 2% above those of a method in VASP, whose static constant erred by about 25% against measured oxides. That one was 1.6 to 1.8 times too high for five of nine films with much La or Zr, and only 0.4 to 0.6 of the four highest measured constants, those of Nb₂O₅, SrTa₂O₆, LaLuO₃ and a bismuth borate.", "electronic_dielectric_constant": 3.92, "static_dielectric_constant": 12.3, "mean_born_charges_e": {"In": 3.53, "O": -2.01, "Sn": 4.14, "W": 5.4}}, "run_times": ["r²SCAN+rVV10 relaxation, perturbation theory with a field and Allen–Feldman sums in our DFT code (98 atoms): 615 s on 16 vCPUs (AMD EPYC)."]}